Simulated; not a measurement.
{"formula": "C8H8N2O4S2", "space_group": "P-1", "property": "effective masses", "method": {"name": "r²SCAN+rVV10 without spin–orbit coupling or phonons, as the bare bands' conductivity masses, averaged over each edge's carriers at 300 K", "program": "The DFT code and BoltzTraP2 26.3.1"}, "notes": ["A carrier's mass is the harmonic mean over directions.", "The distance to the next band is the least at one k-point, among the states within 0.1 eV of the edge.", "A density-of-states mass gives the effective density of states at 300 K, and can lie under the conductivity mass where a band isn't parabolic.", "Values are capped at 50 mₑ. A heavier mass is only rough, and the interpolation's noise can make it far too light.", "Coordinates of k are in the reciprocal axes of the conventional cell.", "The remaining notes are on the crystal's structure and ground state.", "In a crystal of molecules, the gap in r²SCAN+rVV10 was typically 35 to 45% narrower than by G₀W₀ in our tests."], "caution": "Some of these results are doubtful; see the notes after them.", "values": {"electron_mass_mₑ": 9.9, "electron_masses_by_direction_mₑ": {"at 20° from the normal to the bc plane": 5.5, "at 20° from b": 9.2, "normal to the ab plane": "over 50"}, "electron_density_of_states_mass_mₑ": 7.6, "effective_density_of_conduction_states_at_300_K_per_cm3": 5.2e+20, "conduction_bottom_at": "zone-boundary point k = (0, 0.5, 0.5)", "distance_to_the_next_conduction_band_eV": 0.06, "hole_mass_mₑ": 11, "hole_masses_by_direction_mₑ": {"along a": 3.9, "at 7° from the normal to the ac plane": "over 50", "at 2° from the normal to the ab plane": "over 50"}, "hole_density_of_states_mass_mₑ": 10, "effective_density_of_valence_states_at_300_K_per_cm3": 8.5e+20, "valence_top_at": "zone-boundary point k = (0, 0.5, 0)", "distance_to_the_next_valence_band_eV": 0.1}, "structure": {"cell": {"a": 7.303, "b": 7.762, "c": 9.943, "alpha": 85.15, "beta": 87.43, "gamma": 64.44}, "sites": [["C", "2i", 0.0667, 0.1431, 0.0721], ["C", "2i", 0.0945, 0.7187, 0.5325], ["C", "2i", 0.1705, 0.5486, 0.6146], ["C", "2i", 0.1484, 0.7214, 0.3966], ["C", "2i", 0.2315, 0.1221, 0.9802], ["C", "2i", 0.2991, 0.3757, 0.5626], ["C", "2i", 0.2778, 0.5489, 0.3459], ["C", "2i", 0.3498, 0.3783, 0.4266], ["H", "2i", -0.0085, 0.8499, 0.5753], ["H", "2i", 0.1274, 0.5509, 0.7204], ["H", "2i", 0.0911, 0.8533, 0.3324], ["H", "2i", 0.1784, 0.1404, 0.8768], ["H", "2i", 0.2844, 0.2307, 0.9956], ["H", "2i", 0.3574, 0.2431, 0.6255], ["H", "2i", 0.353, -0.0214, -0.0017], ["H", "2i", 0.3295, 0.735, 0.8208], ["O", "2i", 0.1752, 0.5299, 0.1041], ["O", "2i", 0.346, 0.0943, 0.3055], ["O", "2i", 0.3215, 0.9501, 0.6124], ["O", "2i", 0.45, 0.6332, 0.1231], ["N", "2i", 0.065, 0.8424, 0.8545], ["N", "2i", 0.5183, 0.2915, 0.1938], ["S", "2i", 0.3474, 0.5196, 0.1743], ["S", "2i", 0.4824, 0.175, 0.3342]], "relaxed_in": "r²SCAN+rVV10", "starting_structure": "a measured one from the Crystallography Open Database"}, "ground_state": {"method": "r²SCAN+rVV10", "program": "dft", "energy_above_hull_meV_per_atom": 323, "magnetic_order": "none"}, "notes_on_the_results": {"notes": ["The conduction band comes within 0.02 eV of its bottom at the zone-boundary point k = (0, 0.5, 0) too.", "Electrons, whose edge lies at the zone-boundary point k = (0, 0.5, 0.5): 5.52 mₑ at 20° from the normal to the bc plane, 9.22 at 20° from b and 77 normal to the ab plane, with a harmonic mean of 9.91. Their band comes within 0.02 eV of that edge at the zone-boundary point k = (0, 0.5, 0), where the gap counts as direct. Their density-of-states mass, with all bands and valleys, is 7.56 mₑ. At the edge's own wavevector, the next band lies 0.29 eV higher. Among the states within 0.1 eV of the edge, that vertical distance falls to about 0.06 eV.", "Holes, whose edge lies at the zone-boundary point k = (0, 0.5, 0): 3.86 mₑ along a, 120 at 7° from the normal to the ac plane and 300 at 2° from the normal to the ab plane, with a harmonic mean of 11.1. Their density-of-states mass, with all bands and valleys, is 10.5 mₑ. At the edge's own wavevector, the next band lies 0.17 eV lower. Among the states within 0.1 eV of the edge, that vertical distance falls to about 0.10 eV.", "HSE06 puts the valence top at zone-boundary point k = (0, 0.5, 0.5), so the holes' masses may differ from these.", "The remaining notes are on the crystal's structure and ground state.", "The crystal's relaxation moved far from the starting structure.", "Its volume ends 9% smaller and its cell's c ends 8% shorter than in the measured structure from which it began. The calculation leaves out thermal and zero-point expansion."], "on_the_method": {"known_error": "We have no test on crystals of molecules or on bands as narrow as its electrons' and holes', whose masses depend strongly on the functional, and whose real carriers often hop as small polarons."}}, "run_times": {"this_property": ["r²SCAN+rVV10 single point with band energies, 4 runs (48 atoms, 24 k-points): from 27 s (bands at 61 k-points) to 78 s (bands at 320 k-points) on 16 vCPUs (Intel Xeon), summing to 3.7 min.", "BoltzTraP2, band interpolation and Boltzmann transport (48 atoms, 8 bands, 320 irreducible k-points): 3 s on 4 vCPUs (Intel Xeon).", "Together these used 59 vCPU-minutes."]}}